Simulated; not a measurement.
{"material": "amorphous Zr₀.₇Nb₀.₃O₂.₁₅ on SiGe₃", "family": "amorphous insulators on silicon, germanium and other cubic channels", "design": {"channel": "SiGe3", "host": "Zr", "guest": "Nb", "share": 0.3, "nitrogen": 0}, "what": "one cell of amorphous Zr₀.₇Nb₀.₃O₂.₁₅", "formula": "Nb10Zr23O71", "method": "Quenched from the melt with the learned potential PET-MAD, which also gave the vibrations, and relaxed with its cell in r²SCAN (our DFT code). The gap with vibrations is from one snapshot, so its difference from the gap at rest is noisy. A gap is at Γ. It passes over one filled level for every 20 anions, and up to as many empty ones that are spread over fewer than ten atoms. The optical permittivity is from r²SCAN in VASP.", "check_against_measurements": {"summary": "This method failed its check, against internal photoemission from one group on 12 channels and photoemission from seven groups on silicon. Between channels, a change in the insulator's conduction edge over the channel's valence edge was 0.68 eV off (root mean square), where 0.5 was allowed and predicting no change gives 0.70. A change of insulator was 0.69 eV off for electrons, against 0.64, and 0.87 for holes, against 0.92. Without silica, both were about twice as far off as predicting no change. Against internal photoemission, the conduction edges of insulators other than silica lay 0.5 eV too low on silicon, on average, and 0.5 eV too high on germanium. Barriers for holes were 0.7 eV too high on average, and Al₂O₃'s and HfO₂'s on silicon 0.9 to 2.3 eV too high. Nine of the alloy channels weren't compared, SiGe among them. The channel's gap, which the barrier for electrons subtracts, is unchecked, as are the density, the permittivity and the bonds.", "properties": {}}, "caveats": ["By our own rule, a cell is partly crystallised if its cations' strongest Bragg peak is over half a perfect crystal's. Glassy ones have 0.15 to 0.4 of it, and some lie between.", "The hybrid's gaps of these glasses can miss those of real films by about 2 eV either way. Silica's is 9.9 eV against a measured 8.9 (Afanas'ev and Stesmans, 2000)."], "quench_ps": 13.8, "partly_crystallised": false, "density_g_cm3": 4.75, "optical_permittivity_zz": 4.357, "gap_ev": {"r2scan": 3.699, "hse06": 4.768, "dielectric_dependent_pbe0": 5.345, "dielectric_dependent_pbe0_with_vibrations": 4.772}, "cations": {"Nb": {"anions_around": 5.9, "median_bond_angstrom": 1.99}, "Zr": {"anions_around": 6.348, "median_bond_angstrom": 2.139}}, "largest_force_left_ev_angstrom": 0.028, "structure_from_learned_potential": {"lattice_angstrom": [[11.33, 0.0, 0.0], [0.0, 11.33, 0.0], [0.0, 0.0, 11.33]], "sites_fractional": [["O", 0.1046, 0.7544, 0.3887], ["O", 0.787, 0.5993, 0.4497], ["Zr", 0.1755, 0.5366, 0.719], ["O", 0.2487, 0.2498, 0.205], ["Nb", 0.7969, 0.9375, 0.1919], ["O", 0.0173, 0.4465, 0.696], ["O", 0.2608, 0.8517, 0.6265], ["O", 0.2926, 0.9737, 0.9341], ["O", 0.2778, 0.7499, 0.0338], ["O", 0.1785, 0.0642, 0.7337], ["O", 0.6155, 0.4221, 0.987], ["O", 0.7967, 0.631, 0.7313], ["Zr", 0.0114, 0.0727, 0.6175], ["O", 0.0794, 0.9577, 0.4939], ["O", 0.9166, 0.2228, 0.69], ["Zr", 0.43, 0.2165, 0.1529], ["Zr", 0.3748, 0.7265, 0.5366], ["O", 0.8527, 0.2689, 0.0985], ["Zr", 0.7146, 0.5445, 0.8753], ["O", 0.6305, 0.4232, 0.7484], ["Zr", 0.0941, 0.7872, 0.5731], ["O", 0.7134, 0.8774, 0.6236], ["Nb", 0.3067, 0.949, 0.7692], ["Nb", 0.4431, 0.9813, 0.3355], ["O", 0.4539, 0.8541, 0.4533], ["Zr", 0.5616, 0.7659, 0.2007], ["O", 0.7049, 0.0041, 0.0467], ["O", 0.4432, 0.2953, 0.7672], ["O", 0.2747, 0.0092, 0.3718], ["O", 0.7167, 0.7944, 0.1154], ["O", 0.488, 0.1985, 0.9637], ["O", 0.5907, 0.9343, 0.2582], ["O", 0.4882, 0.6285, 0.6277], ["Nb", 0.3115, 0.8977, 0.0902], ["O", 0.6104, 0.6944, 0.903], ["O", 0.2555, 0.5363, 0.205], ["Zr", 0.1683, 0.5472, 0.3785], ["Nb", 0.4789, 0.4677, 0.6664], ["O", 0.1844, 0.3322, 0.7983], ["O", 0.8301, 0.5531, 0.9987], ["O", 0.4676, 0.3865, 0.2612], ["Nb", 0.4774, 0.3725, 0.9256], ["Nb", 0.6527, 0.8619, 0.9508], ["O", 0.0079, 0.5568, 0.452], ["Zr", 0.2697, 0.2201, 0.6872], ["O", 0.1732, 0.9318, 0.1705], ["O", 0.7641, 0.8286, 0.3473], ["Zr", 0.844, 0.809, 0.7118], ["O", 0.2203, 0.3873, 0.4104], ["O", 0.3943, 0.8075, 0.8004], ["O", 0.8594, 0.0544, 0.5275], ["O", 0.0783, 0.1243, 0.3244], ["Zr", 0.1801, 0.393, 0.1253], ["Zr", 0.5356, 0.2209, 0.4869], ["O", 0.914, 0.008, 0.0993], ["O", 0.9185, 0.6272, 0.2134], ["O", 0.4005, 0.0416, 0.1569], ["O", 0.5801, 0.9642, 0.8447], ["O", 0.3634, 0.2273, 0.5351], ["Zr", 0.4037, 0.6831, 0.9243], ["O", 0.4686, 0.6177, 0.109], ["O", 0.4315, 0.1673, 0.3357], ["O", 0.3912, 0.8329, 0.2391], ["Zr", 0.559, 0.134, 0.8107], ["Zr", 0.7281, 0.9591, 0.4706], ["O", 0.5691, 0.0469, 0.4608], ["O", 0.6055, 0.2151, 0.1642], ["O", 0.0568, 0.4363, 0.2374], ["O", 0.631, 0.2014, 0.6458], ["O", 0.7265, 0.1778, 0.8506], ["Zr", 0.8431, 0.1302, 0.9882], ["O", 0.0387, 0.6672, 0.6989], ["Nb", 0.4242, 0.5386, 0.2488], ["Nb", 0.7691, 0.2998, 0.6997], ["O", 0.1413, 0.196, 0.5552], ["Zr", 0.0108, 0.3281, 0.842], ["O", 0.5391, 0.4153, 0.5184], ["Zr", 0.9036, 0.4727, 0.1349], ["O", 0.4935, 0.8347, 0.0364], ["O", 0.8333, 0.3894, 0.8283], ["O", 0.7912, 0.4071, 0.5734], ["Zr", 0.9167, 0.717, 0.3589], ["O", 0.0472, 0.4075, 0.0043], ["O", 0.3182, 0.4403, 0.6452], ["Zr", 0.7475, 0.2392, 0.2438], ["O", 0.9927, 0.9121, 0.6993], ["O", 0.6772, 0.2851, 0.4018], ["O", 0.353, 0.6148, 0.3903], ["O", 0.3611, 0.3739, 0.0446], ["O", 0.9127, 0.7552, 0.5432], ["O", 0.2485, 0.6087, 0.8521], ["O", 0.9866, 0.1657, 0.9017], ["Nb", 0.1008, 0.9665, 0.3229], ["O", 0.405, 0.0708, 0.7175], ["O", 0.8012, 0.8497, 0.8798], ["Zr", 0.9067, 0.5579, 0.6005], ["O", 0.4509, 0.5202, 0.8441], ["O", 0.7779, 0.0671, 0.2973], ["O", 0.7734, 0.4257, 0.2562], ["Zr", 0.6812, 0.477, 0.4031], ["O", 0.9548, 0.8886, 0.277], ["O", 0.5749, 0.6104, 0.3128], ["Zr", 0.2374, 0.2119, 0.3938], ["O", 0.2139, 0.6344, 0.561]]}, "structure_after_r2scan": {"lattice_angstrom": [[11.467, -0.026, -0.272], [-0.026, 11.159, -0.05], [-0.272, -0.05, 11.379]], "sites_fractional": [["O", 0.1049, 0.7534, 0.3909], ["O", 0.7905, 0.595, 0.4463], ["Zr", 0.1791, 0.5305, 0.7169], ["O", 0.2444, 0.2502, 0.2047], ["Nb", 0.8095, 0.9341, 0.1848], ["O", 0.018, 0.4431, 0.6939], ["O", 0.2569, 0.8589, 0.6278], ["O", 0.2859, 0.9715, 0.938], ["O", 0.2838, 0.7421, 0.0302], ["O", 0.1763, 0.0691, 0.7331], ["O", 0.6203, 0.4202, 0.9849], ["O", 0.805, 0.6353, 0.7321], ["Zr", 0.0097, 0.0752, 0.611], ["O", 0.076, 0.9569, 0.492], ["O", 0.9156, 0.22, 0.6913], ["Zr", 0.421, 0.2159, 0.1552], ["Zr", 0.3726, 0.7316, 0.5472], ["O", 0.8491, 0.2644, 0.103], ["Zr", 0.7191, 0.5467, 0.8704], ["O", 0.639, 0.4291, 0.7399], ["Zr", 0.0939, 0.7861, 0.5766], ["O", 0.7114, 0.8729, 0.6063], ["Nb", 0.3015, 0.9549, 0.775], ["Nb", 0.4412, 0.9785, 0.3397], ["O", 0.4468, 0.859, 0.4609], ["Zr", 0.5699, 0.7669, 0.2002], ["O", 0.709, 0.0101, 0.0487], ["O", 0.4507, 0.3038, 0.7733], ["O", 0.273, 0.0023, 0.3724], ["O", 0.7192, 0.7963, 0.1096], ["O", 0.4845, 0.2022, 0.9656], ["O", 0.5886, 0.9339, 0.2723], ["O", 0.4861, 0.6295, 0.6359], ["Nb", 0.3068, 0.8913, 0.093], ["O", 0.6154, 0.6978, 0.9], ["O", 0.2527, 0.5425, 0.2081], ["Zr", 0.1685, 0.5503, 0.3809], ["Nb", 0.481, 0.4658, 0.6678], ["O", 0.1868, 0.3338, 0.8], ["O", 0.832, 0.553, 0.9994], ["O", 0.4664, 0.3941, 0.2726], ["Nb", 0.4746, 0.3772, 0.9363], ["Nb", 0.6517, 0.8668, 0.948], ["O", 0.0121, 0.5552, 0.4564], ["Zr", 0.2706, 0.2259, 0.684], ["O", 0.1718, 0.915, 0.1713], ["O", 0.7653, 0.8221, 0.3364], ["Zr", 0.8414, 0.8161, 0.706], ["O", 0.2214, 0.3878, 0.4103], ["O", 0.3901, 0.8084, 0.7985], ["O", 0.8559, 0.0525, 0.5204], ["O", 0.0802, 0.1178, 0.3196], ["Zr", 0.1785, 0.3959, 0.124], ["Zr", 0.5316, 0.2262, 0.4829], ["O", 0.9228, 0.9992, 0.0921], ["O", 0.9155, 0.621, 0.2164], ["O", 0.3949, 0.0379, 0.1594], ["O", 0.5699, 0.9688, 0.8457], ["O", 0.3642, 0.2226, 0.5362], ["Zr", 0.4103, 0.6849, 0.9231], ["O", 0.4709, 0.6149, 0.1118], ["O", 0.4234, 0.167, 0.3365], ["O", 0.397, 0.8258, 0.2382], ["Zr", 0.5593, 0.1421, 0.8139], ["Zr", 0.7233, 0.9574, 0.4554], ["O", 0.5682, 0.0501, 0.4611], ["O", 0.5929, 0.2164, 0.1702], ["O", 0.0583, 0.4357, 0.235], ["O", 0.6264, 0.2051, 0.6469], ["O", 0.729, 0.1776, 0.8502], ["Zr", 0.8494, 0.1279, 0.9866], ["O", 0.0474, 0.6647, 0.6997], ["Nb", 0.4195, 0.5472, 0.2539], ["Nb", 0.7687, 0.2998, 0.6983], ["O", 0.1409, 0.1987, 0.5515], ["Zr", 0.0142, 0.326, 0.8391], ["O", 0.5389, 0.4187, 0.5189], ["Zr", 0.9012, 0.4646, 0.135], ["O", 0.4981, 0.8351, 0.0355], ["O", 0.8381, 0.3894, 0.828], ["O", 0.7921, 0.4051, 0.5727], ["Zr", 0.9159, 0.7124, 0.3597], ["O", 0.043, 0.4062, 0.0036], ["O", 0.3195, 0.4321, 0.6446], ["Zr", 0.7408, 0.238, 0.2426], ["O", 0.9927, 0.9148, 0.6966], ["O", 0.6741, 0.2828, 0.3998], ["O", 0.3526, 0.619, 0.3972], ["O", 0.3586, 0.3768, 0.0514], ["O", 0.9136, 0.753, 0.5443], ["O", 0.2582, 0.5987, 0.8514], ["O", 0.9896, 0.1656, 0.9063], ["Nb", 0.1059, 0.9578, 0.3239], ["O", 0.3977, 0.0796, 0.7283], ["O", 0.7919, 0.8681, 0.8682], ["Zr", 0.9089, 0.5576, 0.5993], ["O", 0.4626, 0.5221, 0.8435], ["O", 0.7831, 0.0638, 0.289], ["O", 0.7695, 0.4242, 0.2554], ["Zr", 0.6775, 0.4758, 0.3997], ["O", 0.9571, 0.8807, 0.2736], ["O", 0.5738, 0.6172, 0.3187], ["Zr", 0.2344, 0.2109, 0.3924], ["O", 0.2171, 0.6345, 0.564]]}, "run_times": ["r²SCAN and HSE06 on the channel's crystal in our DFT code (8 atoms): 227 s on 16 vCPUs (AMD EPYC).", "melt, quench and vibrations of the glass with PET-MAD, 6 runs (104 atoms): 1,535 to 2,185 s each on 4 vCPUs (AMD EPYC).", "r²SCAN relaxation of the glass in our DFT code, 6 runs (104 atoms): 171 to 678 s each on 16 vCPUs (AMD EPYC, Intel Xeon).", "levels of the glass in our DFT code, once with HSE06 and twice with dielectric-dependent PBE0, 6 runs (104 atoms): 225 to 460 s each on 16 vCPUs (AMD EPYC, Intel Xeon).", "melt and quench of the insulator on the channel with PET-MAD, 10 runs (230 atoms): 650 to 1,394 s each on 16 vCPUs (AMD EPYC, Intel Xeon).", "r²SCAN relaxation of the stack in our DFT code, 10 runs (230 atoms): 234 to 613 s each on 16 vCPUs (AMD EPYC, Intel Xeon)."]}